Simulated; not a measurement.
{"formula": "Mg2SnGeP4", "space_group": "I-4", "property": "lattice thermal conductivity", "of": {"temperature_K": 600}, "method": {"name": "the phonons' Boltzmann equation with three-phonon, four-phonon and isotope scattering, and wave-like tunnelling between branches, on forces from r²SCAN", "program": "The DFT code, phono3py 4.13 and FourPhonon 1.3, with our own scripts for the force constants", "known_error": "In our test of r²SCAN near 300 K on 44 crystals that are bonded in three dimensions, it lay typically 13% above single crystals' measured values and 50% above polycrystals', and one in ten was off by a factor of 2."}, "notes": ["Sn and Ge are ordered here on sites with like surroundings, over which a real sample may mix them at random. The conductivity is the ordered model's. Scattering by disorder is left out, so the disordered alloy's may be several times lower, above all where it mixes unlike masses.", "The conductivity is a mean over directions, for the perfect lattice as it is at 0 K, whether or not that survives to this temperature.", "The force constants were fitted to the forces in 178 randomly displaced supercells, with Born charges found by perturbation theory with r²SCAN.", "The strongest bonds set the cubic forces' share, which says little of a loosely held atom.", "The carriers' medians are weighted by the heat that each mode carries, and that of the free path needn't be the product of the other two. These medians follow whichever modes still carry the heat, so more scattering can raise them.", "Branches are counted from the lowest at each wavevector.", "The phonons' mesh has 1,210 wavevectors, and a listed mode's share of the heat is that of all its equivalent wavevectors together. The modes nearest Γ also stand for the longer waves that the mesh misses, so their shares, and those of the lowest frequencies, depend on the mesh.", "Tunnelling between branches is in the conductivity, and is left out of the shares of the heat and of the medians.", "The grains' walls are taken to scatter every phonon. The values by axis within one grain have the bulk crystal's tunnelling.", "An element's sites are numbered in the order in which the structure lists them.", "Wavevectors q are in the reciprocal axes of the conventional cell.", "The values leave out spin–orbit coupling.", "The remaining notes are on the crystal's structure and ground state.", "The gap in r²SCAN is typically 20 to 30% too narrow, by our tests."], "values": {"conductivity_W_per_m_K": 8.3, "conductivity_by_axis_W_per_m_K": {"a": 8.0, "b": 8.0, "c": 8.8}, "isotopically_pure_conductivity_W_per_m_K": 8.5, "conductivity_in_100_nm_grains_W_per_m_K": 4.3, "conductivity_by_axis_within_one_100_nm_grain_W_per_m_K": {"a": 4.3, "b": 4.3, "c": 4.5}, "frequency_below_which_heat_is_carried_in_100_nm_grains_cm-1": {"50%": 66, "90%": 167}, "percent_of_heat_by_the_lowest_three_branches_in_100_nm_grains": 69, "lattice_thermal_diffusivity_mm2_per_s": 4.9, "isochoric_heat_capacity_MJ_per_m3_K": 1.7, "heat_carriers": {"median_free_path_nm": 92, "median_speed_km_per_s": 2.9, "median_lifetime_ps": 28, "percent_of_heat_capacity_that_carries_half_the_heat": 0.81}, "frequency_below_which_heat_is_carried_cm-1": {"50%": 51, "90%": 133}, "percent_of_heat_by_frequency_cm-1": {"0 to 20": 10, "20 to 40": 26, "40 to 60": 27, "60 to 80": 18, "80 to 100": 3, "100 to 120": 3, "120 to 140": 4, "140 to 160": 2, "160 to 180": 2, "over 180": 4}, "percent_of_heat_by_branch": {"1": 31, "2": 32, "3": 20, "4": 2, "5": 1, "6": 1, "7 to 24": 12}, "modes_that_carry_the_most_heat": [{"branch": 2, "at": "q = (1/11, 0, 0)", "equivalent_wavevectors": 4, "frequency_cm-1": 19, "speed_km_per_s": 3.6, "lifetime_ps": 200, "percent_of_heat": 4.0}, {"branch": 3, "at": "q = (1/11, 0, 0)", "equivalent_wavevectors": 4, "frequency_cm-1": 29, "speed_km_per_s": 5.4, "lifetime_ps": 77, "percent_of_heat": 3.5}, {"branch": 3, "at": "q = (1/11, 0, 1/5)", "equivalent_wavevectors": 8, "frequency_cm-1": 47, "speed_km_per_s": 5.5, "lifetime_ps": 38, "percent_of_heat": 3.4}, {"branch": 1, "at": "q = (1/11, 0, 0)", "equivalent_wavevectors": 4, "frequency_cm-1": 17, "speed_km_per_s": 3.2, "lifetime_ps": 200, "percent_of_heat": 3.3}, {"branch": 2, "at": "q = (1/11, 0, 1/5)", "equivalent_wavevectors": 8, "frequency_cm-1": 29, "speed_km_per_s": 3.5, "lifetime_ps": 68, "percent_of_heat": 2.5}, {"branch": 2, "at": "q = (0, 0, 1/5)", "equivalent_wavevectors": 2, "frequency_cm-1": 22, "speed_km_per_s": 3.5, "lifetime_ps": 180, "percent_of_heat": 2.1}, {"branch": 1, "at": "q = (0, 0, 1/5)", "equivalent_wavevectors": 2, "frequency_cm-1": 22, "speed_km_per_s": 3.5, "lifetime_ps": 180, "percent_of_heat": 2.1}, {"branch": 3, "at": "q = (1/11, 1/11, 1/5)", "equivalent_wavevectors": 8, "frequency_cm-1": 58, "speed_km_per_s": 5.5, "lifetime_ps": 27, "percent_of_heat": 2.0}], "heat_capacity_weighted_anharmonic_linewidth_percent_of_frequency": 1.7, "cubic_forces_at_classical_thermal_displacements_percent_of_harmonic": 24, "four_phonon_percent_of_heat_carrying_phonons_scattering": 13, "tunnelling_percent_of_conductivity": 2}, "structure": {"cell": {"a": 5.827, "c": 11.085}, "sites": [["Mg", "2a", 0, 0, 0], ["Mg", "2c", 0, 0.5, 0.25], ["Sn", "2b", 0, 0, 0.5], ["Ge", "2d", 0, 0.5, 0.75], ["P", "8g", 0.2329, 0.2652, 0.6309]], "relaxed_in": "r²SCAN", "starting_structure": "a calculated one from the Open Quantum Materials Database"}, "ground_state": {"method": "r²SCAN", "program": "dft", "energy_above_hull_meV_per_atom": 7, "magnetic_order": "none"}, "notes_on_the_results": {"notes": ["The conductivity would be 15% higher without four-phonon scattering, and 1% lower in the relaxation-time approximation.", "Our own correction for the longest sound waves, which phono3py's mesh samples poorly, gives 13% of the conductivity.", "Tunnelling isn't calculated again for the mean values without four-phonon scattering, with one isotope of each element and in grains, but is held at 0.17 W/(m K).", "By the fitted force constants, the lowest optical mode at Γ is 102 cm⁻¹, moving the atoms mostly perpendicular to c, with 32% of its kinetic energy on Sn, 30% on P, 20% on Ge and 18% on Mg (14% on Mg2); and the lowest mode of the waves that double the cell, at q = (1/2, 0, 1/2), is 66 cm⁻¹, with 49% of its kinetic energy on Sn, 26% on P and 19% on Ge.", "A separate calculation of its harmonic spectrum, by frozen waves, found no imaginary mode at its own wavevectors."]}, "run_times": {"this_property": ["Drawing of randomly displaced supercells: 1 s on 4 vCPUs (AMD EPYC).", "r²SCAN single point, 100 runs: from 6 s to 22 s (both of those: 32 atoms, 12 k-points) on 16 vCPUs, summing to 16 min.", "r²SCAN single point, 82 runs: from 11 s (24 atoms, 9 k-points) to 24 s (32 atoms, 9 k-points) on 4 vCPUs (AMD EPYC), summing to 23 min.", "r²SCAN DFPT permittivity and Born charges with their ground state (8 atoms, 75 k-points, 7×7×7 k-mesh for the density and further k-points of its own for the field's response): 30 s on 16 vCPUs (AMD EPYC).", "phono3py and FourPhonon, phonon Boltzmann transport with three-phonon scattering and randomly sampled four-phonon processes, after a fit of force constants to given forces (8 atoms, 1,210 three-phonon q-points): 2.4 min on 16 vCPUs (AMD EPYC).", "Together these used 6.6 vCPU-hours."]}}